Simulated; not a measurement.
{"formula": "NaLi3GeO4", "space_group": "I4_1/a", "property": "band gap under pressure", "method": {"name": "r²SCAN, from cells of slightly less and more volume with the shape and atoms relaxed, at 0 K", "program": "dft", "known_error": "In our tests of r²SCAN on nine mostly stiff crystals without moments, the gap's dE/d ln V was on average 1.0 eV from the measured one and its dE/dP 7 meV per GPa, though a soft crystal's error per GPa can be many times that."}, "notes": ["The remaining notes are on the crystal's structure and ground state.", "The gap in r²SCAN is typically 20 to 30% too narrow, by our tests."], "values": {"gap_slope_with_pressure_meV_per_GPa": 50.3, "gap_slope_with_log_volume_eV": -3.26, "least_direct_gap_slope_with_log_volume_eV": -3.26, "hydrostatic_bulk_modulus_GPa": 64.9}, "structure": {"origin_choice": 2, "cell": {"a": 11.02, "c": 12.715}, "sites": [["Na", "16f", 0.227, 0.011, 0.408], ["Li", "16f", 0.0089, 0.1053, 0.3186], ["Li", "16f", 0.0219, 0.0933, 0.0563], ["Li", "16f", 0.0285, 0.0873, 0.5635], ["Ge", "16f", 0.0333, 0.0743, 0.8072], ["O", "16f", 0.0529, 0.4022, 0.9215], ["O", "16f", 0.0608, 0.421, 0.6955], ["O", "16f", 0.082, 0.4218, 0.1842], ["O", "16f", 0.0861, 0.4147, 0.4483]], "relaxed_in": "r²SCAN", "starting_structure": "a measured one from the Crystallography Open Database"}, "ground_state": {"method": "r²SCAN", "program": "dft", "energy_above_hull_meV_per_atom": 0, "band_gap_eV": 4.56, "magnetic_order": "none"}, "notes_on_the_results": {"notes": ["With 2% less and more volume (steps of 0.02 in ln V), and the shape and atoms relaxed, the pressure changes by +1.35 and −1.24 GPa, which is a bulk modulus of 64.9 GPa. Each 1% of volume changes a by 0.31% and c by 0.38%.", "The r²SCAN gap changes by +64 meV when squeezed and by −66 meV when stretched, so dE/d ln V is −3.26 eV and dE/dP is 50.3 meV per GPa.", "The least direct gap changes by +64 meV when squeezed and by −66 meV when stretched, so its dE/d ln V is −3.26 eV and its dE/dP is 50.3 meV per GPa."]}, "run_times": {"this_property": ["r²SCAN relaxation in a fixed cell, 5 runs (72 atoms, 4×4×4 k-mesh): from 19 s (2 steps) to 1.8 min (5 steps) on 16 vCPUs, summing to 4.0 min.", "r²SCAN single point with band energies, 3 runs (72 atoms, 16 k-points, bands at 30 k-points): 14 to 45 s each on 16 vCPUs, summing to 84 s.", "Together these used 87 vCPU-minutes."]}}